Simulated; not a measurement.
{"formula": "FeCo2AuN", "space_group": "P4/mmm", "property": "magnetocrystalline anisotropy and orbital moments", "method": {"name": "r²SCAN with spin–orbit coupling, in the projected form, by second variation, summed by tetrahedra, without the spins' canting", "program": "dft", "known_error": "On 20 ferromagnetic metals in our tests, given their measured structures and orders, it had the measured easy direction for 16 and the anisotropy constant within a factor of two for 10, but another order can reverse its sign. r²SCAN has no unique form for spins that can tilt. On 60 random magnets with small cells, in the DFT code but with smearing, older PAW data and coarser k-meshes, the spin–orbit part in its multicollinear form, which we trust less, differed from the projected form's by a median of 21%, and had the other sign for 6."}, "notes": ["The anisotropy field is 2K/M, the magnetic hardness is √(K/μ₀M²), and the bound on the energy product is for a coercivity as large as that field.", "With so heavy an element, second variation can be a third off a self-consistent result.", "The anisotropy is for 0 K, and includes the dipolar energy. We haven't tested the orbital moments against measurements.", "The remaining notes are on the crystal's structure and ground state.", "r²SCAN can give a metal moments that are too large, or that the real one lacks, and can choose the wrong order.", "r²SCAN puts the magnetic metals Cr, Fe and Co too low in energy beside many of their compounds, so this crystal's energy above the hull may be too high."], "values": {"anisotropy_constant_MJ_per_m3": 1.87, "anisotropy_energy_meV_per_magnetic_atom": 0.22, "easy_axis": "c", "direction_is_clear_of_the_k_point_error": true, "anisotropy_field_T": 3.8, "magnetic_hardness_parameter": 1.24, "bound_on_the_energy_product_kJ_per_m3": 306, "spin_magnetisation_T": 1.24, "orbital_moments_μB": {"spins along c": {"Fe": 0.059, "Co": 0.031, "Au": 0.049, "N": 0.004}, "spins along a": {"Fe": 0.043, "Co": 0.055, "Au": 0.047, "N": 0.003}}}, "structure": {"cell": {"a": 3.811, "c": 3.91}, "sites": [["Fe", "1a", 0, 0, 0], ["Co", "2e", 0, 0.5, 0.5], ["Au", "1c", 0.5, 0.5, 0], ["N", "1b", 0, 0, 0.5]], "relaxed_in": "r²SCAN", "starting_structure": "a calculated one from the Alexandria database"}, "ground_state": {"method": "r²SCAN", "program": "dft", "energy_above_hull_meV_per_atom": 62, "magnetic_order": "ferromagnetic"}, "notes_on_the_results": {"notes": ["Spin–orbit coupling is added to the collinear state by second variation. In r²SCAN the spin moments within atomic spheres are Fe 2.69, Co 1.53, Au 0.08, N 0.07 μB. The magnetic atoms are taken to be those of Fe and Co.", "The easy axis is c. Spins at right angles to it, along a, cost 0.221 meV per magnetic atom more, so K = 1.87 MJ/m³, to within about 0.15 from the k-points and how they are summed.", "In meV per magnetic atom, the energy along a less that along c is made of +0.176 from spin–orbit coupling in second variation with smearing, +0.034 from removing the smearing and +0.011 from the dipolar fields between the atoms (without a sample's shape). Half the change in each element's spin–orbit energy is Fe −0.090, Co −0.054, Au +0.290, N +0.000. That splits what two elements cause together equally between them, and would add up to the first part if second order were exact.", "Orbital moments are means over a site's atoms, projected on orthogonalised (Löwdin) atomic orbitals, in second variation, and positive where parallel to the atom's spin.", "The dipolar part is summed over the spin density of the run without spin–orbit coupling. It leaves out each atom's field on itself, taking an atom to be all the points that lie nearest to it. With touching spheres as the atoms, it would be +0.008 meV per magnetic atom, in place of +0.011.", "In its projected form, r²SCAN sees the spin density only along the direction that is being tested, so a tilt of the spins away from that direction has no exchange field. Symmetry lets the spins cant when they lie along some of these directions. The projected form leaves out the energy of that canting, which can exceed the whole anisotropy, and reverse its sign.", "The finest k-mesh has 18,522 points. The directions' energies are summed on it by tetrahedra, which have no smearing but converge more slowly with the k-mesh. The density, the spin and orbital moments and the elements' shares have a Gaussian smearing of 0.1 eV. The PAW data and the cutoff, of 561 eV, are the defaults of the DFT code."]}, "run_times": {"this_property": ["r²SCAN single point (5 atoms, 686 k-points, spin-polarised): 30 s on 4 vCPUs (Intel Xeon).", "NumPy and SciPy, dipolar sum over the spin density: 4 s on 4 vCPUs (Intel Xeon).", "r²SCAN single point with force-theorem magnetic anisotropy, continued from the converged state, 2 runs (5 atoms, 686 k-points, spin-polarised): 3.4 min (5,488-point k-mesh for the non-self-consistent bands) and 6.2 min (18,522-point k-mesh for the non-self-consistent bands) on 4 vCPUs (Intel Xeon).", "Together these used 41 vCPU-minutes."]}}